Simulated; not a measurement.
{"material": "amorphous HfAl₂O₅", "defect": "Cu in place of Al", "method": "These results are calculated by density functional theory, in the hybrid HSE06 unless a key names another functional. The film is modelled by 6 periodic cells, with no surface, which were chosen from 8 for a low energy and a wide gap. First the learned potential PET-MAD-S 1.6 quenched them from the melt at about 70 K/ps, with springs to keep hot anions from pairing. r²SCAN then aged each by keeping whichever of over 100 local disturbances lowered it, and r²SCAN+rVV10 relaxed it to zero stress. Plain r²SCAN then relaxed its atoms once more. Each site is a random Al atom of a cell. The film only relaxes about the defect, and isn't melted or annealed with it, so an impurity that was there during growth may be bonded otherwise. Our plane-wave PAW DFT code relaxed each charge at fixed volume and spin, first in r²SCAN (500 eV) from distorted starts and from the neighbouring charges' structures, and then in HSE06 (450 eV) from the best of those, and at some sites also from the bond that two holes make in the cell with nothing added, at the k-point (¼, ¼, ¼), with Γ too for the band edges. Spin–orbit coupling and zero-point motion are left out. Charged cells have Kumagai and Oba's correction, and vertical levels that of Gake et al., both in our own code, with the film's dielectric constants from perturbation theory in r²SCAN, at Γ in one to three of its cells. A carrier that is trapped away from the defect gets a point charge of its own, even in a neutral cell. Where such a neutral has one pair and no spin, the defect's point charge is shifted by the dipole of the ions' moves. With a distant carrier the correction is rough, and can be off by more than the error stated below.", "known_error": "In our tests, mostly on vacancies, H and main-group guests in oxides and nitrides, a site's thermodynamic level in HSE06 moved by 0.05 eV in VASP at the same structures (root mean square), by 0.2 in a cell four times as large, and by 0.2 with 60% more starts, which moved a mean of six sites by 0.1. Most hardly moved, and a few by 1 eV or more. Those starts moved HSE06's vertical levels by 0.4 eV, and formation energies in both HSE06 and r²SCAN by 0.2, apart from two sites in Si₃N₄. Where we compared them, HSE06's gaps of such cells lay from about 1.5 eV under measured ones (SiO₂ and AlN) to about 1 over (Nb₂O₅), so whether a level near an edge is in a real film's gap isn't settled.", "check_against_measurements": "In HSE06, eleven vertical levels in amorphous oxides were 0.9 eV from measured absorption, photoemission and detrapping energies (root mean square), which misses our bar of 0.6, though an absorption also has the attraction that these leave out. The error in a change was 1.2 eV, against 2.1 for predicting none. HSE06's thermodynamic levels in two silicate glasses failed against redox potentials in melts: under 80% of pairs were in order, and changes were worse than predicting none. A melt compensates each charge and these cells don't, and the errors follow the defect's charge, by about 1 eV for each unit.", "definitions": "A level is the Fermi level at which two relaxed charges are equal in energy, whatever barrier lies between them. A vertical level keeps the atoms of its first charge, and has no attraction between electron and hole. Each method's edges are its own highest filled and lowest empty levels of the same cell with nothing added. They can be tail states, and they and the film's own traps can lie on the miscoordinated atoms that a fast quench leaves. U is the level at which a charge gains an electron less that at which it loses one. It is given only at sites where every carrier is on or beside the defect, and the spin on the Cu changes in both steps with no bond between anions made or broken, so its mean needn't be the difference of the mean levels. A carrier counts as spread if under about half of it lies in a sphere of 15 atoms' volume. So small a cell can't hold a shallow, hydrogen-like state. A state with no unpaired electron is spin-restricted. Some vertical levels' final states were also tried with two unpaired electrons, of parallel or opposed spins, and the lowest that is on or beside the defect counts. Each method has its own state of each charge, which is the lowest that it found before any correction, except that one with a spread carrier has to be 0.7 eV lower to count, and one with a carrier trapped elsewhere 0.5 eV. Charges that weren't tried can be lower, as the film itself can trap further carriers. A bond is any contact within 0.45 Å of the covalent radii's sum that no third atom bridges at over 80°. But two cations, or two anions, that have two N or O neighbours in common count as bonded only if they share a filled orbital near the gap. Formation energies have the Fermi level at the method's own valence edge, and exchange atoms with fcc Cu and fcc Al. They leave out what the glass itself gained, where undoing the defect shows a gain. If the Cu held all the change, its formal valence would be the charge plus 3. An atom's spin or share is that in its Voronoi cell. Where a state lists contacts between the film's cations, two that have an N or O neighbour in common appear only if they share a filled orbital near the gap. A real bond can be missing from that list.", "charges_tried": ["+1", "0", "−1", "−2"], "site": "2 of 6", "place_angstrom": [5.73, 9.26, 7.14], "bonds_of_the_Al_that_was_there_in_r2scan": "O at 1.73, O at 1.73, O at 1.78, O at 1.80 Å", "the_host_cells_atoms_by_number_of_bonds_in_r2scan": {"Al": {"4": 13, "5": 8, "6": 7}, "Hf": {"6": 6, "7": 7, "8": 1}, "O": {"2": 2, "3": 49, "4": 19}}, "structure_before_relaxing_made_from_the_r2scan_host": {"lattice_angstrom": [[10.732, -0.236, -0.228], [-0.23, 10.615, 0.02], [-0.227, 0.023, 10.949]], "positions_angstrom": {"Al1": [4.7, 9.43, 9.65], "Al2": [2.92, 1.14, 8.83], "Al3": [5.49, 3.4, 0.52], "Al4": [5.31, 6.59, 3.25], "Al5": [2.24, 4.52, 8.93], "Al6": [6.22, 8.2, 0.74], "Al7": [2.58, 7.55, 4.81], "Al8": [5.25, 9.54, 4.17], "Al9": [9.05, 7.23, 0.06], "Al10": [7.95, 2.32, 3.15], "Al11": [4.5, 2.11, 3.25], "Al12": [7.86, 7.38, 3.32], "Al13": [5.04, 6.18, 6.59], "Al14": [5.91, 1.43, 9.15], "Al15": [9.43, 2.27, 7.7], "Al16": [-0.6, 1.37, 5.15], "Al17": [4.65, 0.27, 1.13], "Al18": [2.67, 4.89, 3.55], "Al19": [5.08, 3.78, 8.22], "Al20": [10.55, 3.86, 3.59], "Al21": [0.62, 2.43, 10.45], "Al22": [8.09, 4.91, 1.52], "Al23": [1.06, 1.83, 2.57], "Al24": [8.66, 4.99, 9.36], "Al25": [5.43, 4.01, 4.84], "Al26": [6.66, 6.83, 8.88], "Al27": [0.74, 5.28, 6.14], "Hf28": [8.53, -0.19, 9.1], "Hf29": [0.55, 10.45, 7.16], "Hf30": [2.9, 3.01, 6.3], "Hf31": [6.69, 1.67, 5.87], "Hf32": [3.79, 6.57, 0.07], "Hf33": [2.6, 7.97, 8.03], "Hf34": [10.46, 7.96, 4.89], "Hf35": [9.47, 9.7, 1.72], "Hf36": [1.23, 9.52, 10.48], "Hf37": [2.37, 10.08, 3.18], "Hf38": [0.43, 5.35, 0.76], "Hf39": [8.85, 2.06, 0.38], "Hf40": [9.8, 7.6, 8.19], "Hf41": [8.47, 5.2, 6.17], "O42": [7.37, 1.32, 10.04], "O43": [5.61, 3.12, 9.79], "O44": [8.56, 1.0, 2.12], "O45": [9.34, 3.96, -0.15], "O46": [6.26, 10.12, 8.63], "O47": [1.96, 6.53, 0.77], "O48": [9.52, 6.05, 1.44], "O49": [4.96, 7.33, 1.59], "O50": [9.13, 8.64, 3.42], "O51": [10.24, 9.81, 8.72], "O52": [1.07, 6.51, 4.94], "O53": [5.51, 7.72, 10.0], "O54": [2.69, 1.59, 3.19], "O55": [4.2, 3.96, 3.42], "O56": [10.38, 6.22, 6.79], "O57": [1.9, 4.11, 4.96], "O58": [4.45, 4.78, 0.48], "O59": [4.18, 9.16, 7.9], "O60": [0.35, -0.11, 5.1], "O61": [10.02, 4.21, 5.24], "O62": [8.95, 3.92, 7.9], "O63": [4.89, 0.15, 2.99], "O64": [1.16, 4.1, 10.24], "O65": [5.64, 5.45, 8.22], "O66": [8.44, 1.53, 4.71], "O67": [5.61, 9.82, 0.44], "O68": [3.46, 6.46, 3.61], "O69": [-0.24, 8.7, 0.62], "O70": [7.01, 5.95, 2.56], "O71": [1.09, 4.65, 2.64], "O72": [3.33, 3.12, 8.55], "O73": [2.4, 1.25, 7.08], "O74": [1.44, 8.68, 6.45], "O75": [8.18, 8.29, 9.41], "O76": [8.15, 6.2, 7.97], "O77": [7.16, 3.35, 1.19], "O78": [6.3, 2.51, 3.73], "O79": [7.91, 8.2, 1.21], "O80": [7.03, 3.76, 5.82], "O81": [9.57, 8.8, 6.56], "O82": [0.73, 0.12, 2.37], "O83": [0.29, 2.5, 1.15], "O84": [4.73, 2.02, 1.36], "O85": [9.45, 0.06, -0.01], "O86": [5.92, 10.25, 5.67], "O87": [3.42, 6.95, 6.39], "O88": [2.99, 6.09, 9.05], "O89": [5.65, 2.14, 7.56], "O90": [9.93, 6.18, 9.88], "O91": [-0.16, 1.77, 6.82], "O92": [1.49, 4.33, 7.38], "O93": [4.53, 2.18, 5.2], "O94": [6.24, 8.18, 3.67], "O95": [9.89, 1.83, 9.33], "O96": [4.4, 0.63, 9.7], "O97": [8.98, 3.76, 2.75], "O98": [2.82, 10.04, 1.22], "O99": [1.99, 10.06, 8.61], "O100": [8.11, 1.12, 7.39], "O101": [6.15, 7.59, 7.14], "O102": [7.46, 5.95, 10.43], "O103": [1.76, 1.18, 10.21], "O104": [3.13, 8.56, 10.18], "O105": [1.31, 8.53, 3.74], "O106": [0.9, 7.92, 9.18], "O107": [0.13, 2.37, 3.92], "O108": [3.63, 9.02, 4.52], "O109": [5.69, 5.81, 4.9], "O110": [8.69, 6.62, 4.74], "O111": [4.43, 4.34, 6.48], "Cu112": [5.73, 9.26, 7.14]}}, "gap_in_hse06_ev": 5.89, "gap_in_r2scan_ev": 4.81, "levels": [{"charges": "+1/0", "above_valence_edge_in_hse06_ev": 1.31, "below_conduction_edge_in_hse06_ev": 4.58, "above_valence_edge_in_r2scan_ev": -0.04, "notes_on_hse06": ["Here a carrier lies mainly on the film's atoms beyond the defect's first neighbours at charge +1, in a trap that the film has anyway or that the defect made."]}, {"charges": "0/−1", "above_valence_edge_in_hse06_ev": 1.25, "below_conduction_edge_in_hse06_ev": 4.64, "above_valence_edge_in_r2scan_ev": 0.89}, {"charges": "−1/−2", "above_valence_edge_in_hse06_ev": 3.94, "below_conduction_edge_in_hse06_ev": 1.95, "above_valence_edge_in_r2scan_ev": 3.08}, {"charges": "+1/−1", "above_valence_edge_in_hse06_ev": 1.28, "below_conduction_edge_in_hse06_ev": 4.61, "above_valence_edge_in_r2scan_ev": 0.42, "notes_on_hse06": ["Here a carrier lies mainly on the film's atoms beyond the defect's first neighbours at charge +1, in a trap that the film has anyway or that the defect made."]}], "vertical_levels": [{"from_charge": "0", "to_charge": "−1", "above_valence_edge_in_hse06_ev": 2.49, "below_conduction_edge_in_hse06_ev": 3.4}, {"from_charge": "−1", "to_charge": "0", "above_valence_edge_in_hse06_ev": 0.15, "below_conduction_edge_in_hse06_ev": 5.74}, {"from_charge": "−1", "to_charge": "−2", "above_valence_edge_in_hse06_ev": 5.08, "below_conduction_edge_in_hse06_ev": 0.81}, {"from_charge": "−2", "to_charge": "−1", "above_valence_edge_in_hse06_ev": 2.6, "below_conduction_edge_in_hse06_ev": 3.29}], "u_by_charge_in_hse06_ev": {"−1": 2.69}, "states_in_hse06": [{"charge": "+1", "unpaired_electrons": 1, "carriers": "some trapped elsewhere in the film", "lowest_of_the_charges_tried_at_fermi_levels": "below 1.28 eV", "formation_energy_in_r2scan_ev": 7.38, "correction_included_in_hse06_ev": 0.24, "bonds_of_the_added_Cu": "O at 1.81, O at 1.88, O at 1.90, O at 2.25 Å", "new_bonds_between_anions": ["O99–O103 at 1.47 Å"], "atoms_with_most_spin": [{"atom": "Cu112", "spin": 0.75}, {"atom": "O101", "spin": 0.11, "from_the_added_atom_angstrom": 1.8, "bonds": "Cu at 1.81, Al at 1.82, Al at 1.86 Å"}], "trapped_pairs": [{"what": "two holes, in a new bond", "mainly_on": [{"atom": "O99", "from_the_added_atom_angstrom": 5.3, "bonds": "O at 1.47, Al at 1.96, Hf at 2.23 Å"}, {"atom": "O103", "from_the_added_atom_angstrom": 6.0, "bonds": "O at 1.47, Al at 1.79, Al at 1.81 Å"}]}], "other_minima": [{"uncorrected_energy_over_this_in_hse06_ev": 0.78, "unpaired_electrons": 3}, {"uncorrected_energy_over_this_in_hse06_ev": 0.95, "unpaired_electrons": 1, "carriers": "on or beside the defect"}, {"uncorrected_energy_over_this_in_hse06_ev": 1.06, "unpaired_electrons": 3}, {"uncorrected_energy_over_this_in_hse06_ev": 1.07, "unpaired_electrons": 1, "carriers": "on or beside the defect"}, {"uncorrected_energy_over_this_in_hse06_ev": 1.12, "unpaired_electrons": 3, "carriers": "on or beside the defect"}], "unpaired_electrons_tried_in_either_method": [1, 3], "starts": {"HSE06": 7, "r²SCAN": 18}, "largest_force_ev_per_angstrom": 0.037, "relaxed_positions_of_atoms_that_moved_over_0.15_angstrom": {"Al2": [3.03, 1.32, 8.95], "Al21": [0.53, 2.63, 10.49], "Hf34": [10.5, 7.8, 4.83], "Hf36": [1.33, 8.93, 10.97], "Hf40": [9.73, 7.72, 8.11], "O42": [7.45, 1.56, 9.95], "O45": [9.57, 3.97, -0.24], "O46": [6.18, 10.21, 8.84], "O47": [1.93, 6.88, 0.62], "O51": [9.9, 9.88, 8.34], "O59": [4.01, 9.29, 7.95], "O60": [0.43, 0.02, 5.1], "O64": [1.25, 4.22, 10.33], "O73": [2.45, 1.06, 7.31], "O81": [9.62, 8.7, 6.35], "O86": [6.01, 10.39, 5.46], "O90": [10.01, 6.29, 9.81], "O96": [4.35, 0.63, 9.87], "O99": [1.41, 10.82, 9.8], "O101": [5.98, 7.52, 7.29], "O103": [1.93, 1.52, 10.37], "O106": [0.91, 8.39, 9.01], "Cu112": [5.57, 9.24, 6.9]}}, {"charge": "0", "unpaired_electrons": 2, "carriers": "on or beside the defect", "formation_energy_in_r2scan_ev": 7.35, "bonds_of_the_added_Cu": "O at 1.81, O at 1.82, O at 1.90, O at 1.91 Å", "atoms_with_most_spin": [{"atom": "Cu112", "spin": 0.97}, {"atom": "O101", "spin": 0.33, "from_the_added_atom_angstrom": 1.8, "bonds": "Cu at 1.81, Al at 1.90, Al at 1.91 Å"}, {"atom": "O59", "spin": 0.33, "from_the_added_atom_angstrom": 1.8, "bonds": "Cu at 1.82, Al at 1.84, Hf at 2.01 Å"}, {"atom": "O46", "spin": 0.22, "from_the_added_atom_angstrom": 1.9, "bonds": "Cu at 1.90, Al at 1.93, Al at 2.04, Hf at 2.14 Å"}], "other_minima": [{"uncorrected_energy_over_this_in_hse06_ev": 0.22, "unpaired_electrons": 0}, {"uncorrected_energy_over_this_in_hse06_ev": 0.39, "unpaired_electrons": 2, "carriers": "some trapped elsewhere in the film"}, {"uncorrected_energy_over_this_in_hse06_ev": 1.59, "unpaired_electrons": 0, "carriers": "some trapped elsewhere in the film"}], "unpaired_electrons_tried_in_either_method": [0, 2], "starts": {"HSE06": 4, "r²SCAN": 11}, "largest_force_ev_per_angstrom": 0.045, "relaxed_positions_of_atoms_that_moved_over_0.15_angstrom": {"O86": [5.98, 10.38, 5.47]}}, {"charge": "−1", "unpaired_electrons": 1, "carriers": "on or beside the defect", "lowest_of_the_charges_tried_at_fermi_levels": "above 1.28 eV and below 3.94 eV", "formation_energy_in_r2scan_ev": 8.23, "correction_included_in_hse06_ev": 0.07, "bonds_of_the_added_Cu": "O at 1.81, O at 1.84, O at 1.91, O at 2.31 Å", "atoms_with_most_spin": [{"atom": "Cu112", "spin": 0.72}, {"atom": "O59", "spin": 0.11, "from_the_added_atom_angstrom": 1.8, "bonds": "Al at 1.80, Cu at 1.84, Hf at 1.97 Å"}, {"atom": "O101", "spin": 0.11, "from_the_added_atom_angstrom": 1.8, "bonds": "Cu at 1.81, Al at 1.82, Al at 1.88 Å"}], "unpaired_electrons_tried_in_either_method": [1], "starts": {"HSE06": 1, "r²SCAN": 11}, "largest_force_ev_per_angstrom": 0.027, "relaxed_positions_of_atoms_that_moved_over_0.15_angstrom": {"Al17": [4.59, 0.31, 0.99], "O42": [7.46, 1.51, 9.96], "O46": [6.25, 10.2, 8.85], "O86": [6.0, 10.39, 5.42], "O101": [6.12, 7.44, 7.2], "Cu112": [5.73, 9.16, 6.85]}}, {"charge": "−2", "unpaired_electrons": 0, "carriers": "on or beside the defect", "lowest_of_the_charges_tried_at_fermi_levels": "above 3.94 eV", "formation_energy_in_r2scan_ev": 11.31, "correction_included_in_hse06_ev": 0.45, "bonds_of_the_added_Cu": "O at 1.87, O at 1.90, O at 2.15 Å", "unpaired_electrons_tried_in_either_method": [0, 2], "starts": {"HSE06": 1, "r²SCAN": 11}, "largest_force_ev_per_angstrom": 0.035, "relaxed_positions_of_atoms_that_moved_over_0.15_angstrom": {"Al17": [4.58, 0.29, 0.98], "O42": [7.5, 1.57, 9.91], "O43": [5.5, 3.01, 9.83], "O46": [6.27, 10.21, 8.93], "O65": [5.64, 5.33, 8.32], "O86": [6.04, 10.48, 5.31], "O101": [6.17, 7.34, 7.16], "Cu112": [5.99, 9.13, 6.65]}}]}